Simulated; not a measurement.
{"formula": "ScCl3", "space_group": "R-3", "property": "relaxed structure and ground state", "method": {"name": "rev-vdW-DF2", "program": "VASP 6.6.1", "in_general": "The crystal is relaxed with density functional theory in VASP, a plane-wave PAW code, using rev-vdW-DF2, a nonlocal van der Waals functional, with spin. DFT starts from a learned potential's guess (PET-MAD or PET-OMat) where that lies near the starting structure, and from the starting structure too where the guess goes far. A few collinear magnetic orders are tried wherever a moment survives, and the relaxation keeps the starting symmetry unless such an order lowers it. All this is at 0 K, for perfectly ordered crystals, without zero-point energy, spin–orbit coupling or a Hubbard U. VASP gives the energies, forces and stresses, and our own optimiser moves the atoms and the cell, with the stress corrected for the finite cutoff."}, "values": {"volume_Å3_per_atom": 25.64, "density_g_per_cm3": 2.45, "formation_energy_eV_per_atom": -2.323, "band_gap_eV": 3.59, "least_direct_gap_eV": 3.76, "magnetic_order": "none"}, "structure": {"cell": {"a": 6.349, "c": 17.624}, "sites": [["Sc", "6c", 0, 0, 0.1666], ["Cl", "18f", -0.0004, 0.3554, 0.5803]], "relaxed_in": "rev-vdW-DF2", "starting_structure": "a measured one from the Crystallography Open Database", "before_relaxation": {"space_group": "R-3", "cell": {"a": 6.378, "c": 17.79}, "sites": [["Sc", "6c", 0, 0, 0.1667], ["Cl", "18f", 0.001, 0.3457, 0.5791]]}}, "measured": ["Measured at 293 K: a = 6.378 Å and c = 17.790 Å (Acta Chemica Scandinavica, 1994; COD 1558410). The relaxed volume is 1.8% smaller. In the measured cell, the relaxed fractional coordinates put every atom within 0.07 Å of its measured place."], "notes_on_the_results": {"notes": ["Relaxed ScCl₃: space group R-3, 8 atoms in the primitive cell, 25.64 Å³ per atom, 2.45 g/cm³", "Neighbours: Sc has 6 Cl at 2.49 Å [ScCl₆ octahedron, angles 85 to 93°]. Cl has 2 Sc at 2.49 Å (95° apart). The shortest Sc–Sc distance is 3.67 Å.", "The strongest bonds, judged by their lengths, form layers, and the shortest contact between those is Cl–Cl at 3.67 Å.", "Formation energy: −2.323 eV per atom, from hcp Sc (space group P6_3/mmc) and Cl₂ molecules.", "Magnetism: no moments survive from a start with parallel spins.", "Band gap (rev-vdW-DF2): 3.59 eV, indirect, from Γ to the zone-boundary point k = (0.5, 0, 0.5). The least direct gap is 3.76 eV, at the zone-boundary point k = (0.5, 0, 0.5). Here k is in the reciprocal axes of the conventional cell."]}, "run_times": {"this_calculation": ["VASP, rev-vdW-DF2 single point (8 atoms, 25 k-points, spin-polarised, light settings): 34 s on 16 vCPUs (AMD EPYC).", "The learned potential PET-OMat, finite-difference Hessian to precondition DFT's relaxation, 2 runs (8 atoms): 11 to 12 s each on 4 vCPUs (AMD EPYC).", "VASP, rev-vdW-DF2 relaxation, 2 runs (8 atoms): 2.1 min (25 k-points, 5 steps) and 2.8 min (100 k-points, 3 steps) on 16 vCPUs (AMD EPYC).", "VASP, rev-vdW-DF2 single point with band energies (8 atoms, 4×4×4 k-mesh, bands at 142 k-points): 2.3 min on 16 vCPUs (AMD EPYC).", "Together these used 2.1 vCPU-hours."]}}